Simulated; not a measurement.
{"series": "Core levels after adsorption of light diatomic gases on bare CoSi₂(111), ending in a Si–Co–Si trilayer", "what_changes": "the molecule", "about": "These values are gathered from the members' own records, and the series may have further members that aren't given here. A pair of members is compared in the methods that have both. The methods disagree on it if two put it in opposite orders, each by more than any stated margin, and it's otherwise too close to tell if one is within that margin. Signs are counted likewise. A percentage is null where the mean size is within the margin. Agreement between methods doesn't show that they're right.", "quantities": [{"quantity": "N 1s binding energy from the Fermi level, in eV", "methods_and_checks": ["Plane-wave PAW DFT in VASP 6.6.1, as the difference of total energies with and without a core hole, corrected on a surface for the hole's periodic images. Each functional takes the same structure, which r²SCAN+rVV10 in our DFT code relaxed, mostly from a learned potential's proposal. Each element's binding energies are tied to one measured line, so the functionals' agreement on their size shows little, and it's their changes between members that test them. The runs have a frozen core, and on our test molecules r²SCAN's 2p shifts of Al, Si, P and S were on average 6 to 7% larger than all-electron PySCF's, by up to 0.6 eV, and some metals' were off by as large a share or more. A small shift whose initial- and final-state parts nearly cancel can be off by a larger one. A member with unlike atoms of an element gives the sort that its note names. Unless the quantity names an element, that atom can be of another element from one member to the next, as the one that binds comes first. Outside metals each face has its own zero, its vacuum level, so a change of binding energy between faces includes that of their potentials, and spectra wouldn't show it as it stands. Members can differ in their site and coverage, and their own records have the known errors."], "members": [{"member": "N2", "note": "1s of N in N2, bonded to N, and to Co of the surface; its sort is unchecked against measurements", "r²SCAN": 400.47, "RPBE": 400.27, "PBEsol": 400.47}, {"member": "NO", "note": "1s of N in NO, bonded to O, and to 2 Si and Co of the surface; its sort is unchecked against measurements", "r²SCAN": 398.93, "RPBE": 398.95, "PBEsol": 399.17}], "agreement": {"margin": 0.1, "all methods": {"on_each_member's_sign": {"agree": 2, "disagree": 0}, "on_each_pair's_order": {"agree": 1, "disagree": 0}}, "RPBE against r²SCAN": {"on_each_member's_sign": {"agree": 2, "disagree": 0}, "on_each_pair's_order": {"agree": 1, "disagree": 0}, "mean_difference": -0.09, "mean_absolute_difference_as_percent_of_the_mean_size": 0.0, "mean_absolute_difference_in_changes_between_members_as_percent_of_their_mean_size": 14.3}, "PBEsol against r²SCAN": {"on_each_member's_sign": {"agree": 2, "disagree": 0}, "on_each_pair's_order": {"agree": 1, "disagree": 0}, "mean_difference": 0.12, "mean_absolute_difference_as_percent_of_the_mean_size": 0.0, "mean_absolute_difference_in_changes_between_members_as_percent_of_their_mean_size": 15.6}}}, {"quantity": "shift of the named atom's line from the free molecule's, in eV", "methods_and_checks": ["Plane-wave PAW DFT in VASP 6.6.1, as the difference of total energies with and without a core hole, corrected on a surface for the hole's periodic images. Each functional takes the same structure, which r²SCAN+rVV10 in our DFT code relaxed, mostly from a learned potential's proposal. Each element's binding energies are tied to one measured line, so the functionals' agreement on their size shows little, and it's their changes between members that test them. The runs have a frozen core, and on our test molecules r²SCAN's 2p shifts of Al, Si, P and S were on average 6 to 7% larger than all-electron PySCF's, by up to 0.6 eV, and some metals' were off by as large a share or more. A small shift whose initial- and final-state parts nearly cancel can be off by a larger one. A member with unlike atoms of an element gives the sort that its note names. Unless the quantity names an element, that atom can be of another element from one member to the next, as the one that binds comes first. Outside metals each face has its own zero, its vacuum level, so a change of binding energy between faces includes that of their potentials, and spectra wouldn't show it as it stands. Members can differ in their site and coverage, and their own records have the known errors."], "members": [{"member": "N2", "note": "1s of N in N2, bonded to N, and to Co of the surface; counted from free N2's N bonded to N; its sort is unchecked against measurements", "r²SCAN": -4.12, "RPBE": -4.35, "PBEsol": -4.22}, {"member": "CO", "note": "1s of C in CO, bonded to O, and to Co of the surface; counted from free CO's C bonded to O; its sort is unchecked against measurements", "r²SCAN": -5.05, "RPBE": -5.21, "PBEsol": -5.14}], "agreement": {"margin": 0.1, "all methods": {"on_each_member's_sign": {"agree": 2, "disagree": 0}, "on_each_pair's_order": {"agree": 1, "disagree": 0}}, "RPBE against r²SCAN": {"on_each_member's_sign": {"agree": 2, "disagree": 0}, "on_each_pair's_order": {"agree": 1, "disagree": 0}, "mean_difference": -0.195, "mean_absolute_difference_as_percent_of_the_mean_size": 4.3, "mean_absolute_difference_in_changes_between_members_as_percent_of_their_mean_size": 7.5}, "PBEsol against r²SCAN": {"on_each_member's_sign": {"agree": 2, "disagree": 0}, "on_each_pair's_order": {"agree": 1, "disagree": 0}, "mean_difference": -0.095, "mean_absolute_difference_as_percent_of_the_mean_size": 2.1, "mean_absolute_difference_in_changes_between_members_as_percent_of_their_mean_size": 1.1}}}, {"quantity": "shift from the substrate's own line, of a surface atom that the species has changed, in eV", "methods_and_checks": ["Plane-wave PAW DFT in VASP 6.6.1, as the difference of total energies with and without a core hole, corrected on a surface for the hole's periodic images. Each functional takes the same structure, which r²SCAN+rVV10 in our DFT code relaxed, mostly from a learned potential's proposal. Each element's binding energies are tied to one measured line, so the functionals' agreement on their size shows little, and it's their changes between members that test them. The runs have a frozen core, and on our test molecules r²SCAN's 2p shifts of Al, Si, P and S were on average 6 to 7% larger than all-electron PySCF's, by up to 0.6 eV, and some metals' were off by as large a share or more. A small shift whose initial- and final-state parts nearly cancel can be off by a larger one. A member with unlike atoms of an element gives the sort that its note names. Unless the quantity names an element, that atom can be of another element from one member to the next, as the one that binds comes first. Outside metals each face has its own zero, its vacuum level, so a change of binding energy between faces includes that of their potentials, and spectra wouldn't show it as it stands. Members can differ in their site and coverage, and their own records have the known errors."], "members": [{"member": "N2", "note": "2p3/2 of surface Co bonded to 7 Si, and to N of the species; its sort is unchecked against measurements", "r²SCAN": 0.11, "RPBE": 0.1, "PBEsol": 0.13}, {"member": "CO", "note": "2p3/2 of surface Co bonded to 7 Si, and to C of the species; its sort is unchecked against measurements", "r²SCAN": 0.49, "RPBE": 0.46, "PBEsol": 0.46}, {"member": "NO", "note": "2p3/2 of surface Co bonded to 7 Si, and to N of the species; its sort is unchecked against measurements", "r²SCAN": 0.06, "RPBE": 0.04, "PBEsol": 0.05}, {"member": "O2", "note": "2p3/2 of surface Si bonded to 3 Co and 3 Si, and to O of the species; its sort is unchecked against measurements", "r²SCAN": -0.02, "RPBE": -0.06, "PBEsol": -0.06}], "agreement": {"margin": 0.1, "all methods": {"on_each_member's_sign": {"agree": 1, "disagree": 0, "too_close_to_tell": 3}, "on_each_pair's_order": {"agree": 4, "disagree": 0, "too_close_to_tell": 2}}, "RPBE against r²SCAN": {"on_each_member's_sign": {"agree": 1, "disagree": 0, "too_close_to_tell": 3}, "on_each_pair's_order": {"agree": 4, "disagree": 0, "too_close_to_tell": 2}, "mean_difference": -0.025, "mean_absolute_difference_as_percent_of_the_mean_size": 14.7, "mean_absolute_difference_in_changes_between_members_as_percent_of_their_mean_size": 6.3}, "PBEsol against r²SCAN": {"on_each_member's_sign": {"agree": 2, "disagree": 0, "too_close_to_tell": 2}, "on_each_pair's_order": {"agree": 4, "disagree": 0, "too_close_to_tell": 2}, "mean_difference": -0.015, "mean_absolute_difference_as_percent_of_the_mean_size": 14.7, "mean_absolute_difference_in_changes_between_members_as_percent_of_their_mean_size": 12.7}}}, {"quantity": "O 1s binding energy from the Fermi level, in eV", "methods_and_checks": ["Plane-wave PAW DFT in VASP 6.6.1, as the difference of total energies with and without a core hole, corrected on a surface for the hole's periodic images. Each functional takes the same structure, which r²SCAN+rVV10 in our DFT code relaxed, mostly from a learned potential's proposal. Each element's binding energies are tied to one measured line, so the functionals' agreement on their size shows little, and it's their changes between members that test them. The runs have a frozen core, and on our test molecules r²SCAN's 2p shifts of Al, Si, P and S were on average 6 to 7% larger than all-electron PySCF's, by up to 0.6 eV, and some metals' were off by as large a share or more. A small shift whose initial- and final-state parts nearly cancel can be off by a larger one. A member with unlike atoms of an element gives the sort that its note names. Unless the quantity names an element, that atom can be of another element from one member to the next, as the one that binds comes first. Outside metals each face has its own zero, its vacuum level, so a change of binding energy between faces includes that of their potentials, and spectra wouldn't show it as it stands. Members can differ in their site and coverage, and their own records have the known errors."], "members": [{"member": "CO", "note": "1s of O in CO, bonded to C; its sort is unchecked against measurements", "r²SCAN": 531.94, "RPBE": 531.94, "PBEsol": 532.03}, {"member": "NO", "note": "1s of O in NO, bonded to N, and to Si of the surface; its sort is unchecked against measurements", "r²SCAN": 531.17, "RPBE": 531.17, "PBEsol": 531.35}, {"member": "O2", "note": "1s of O in O2, bonded to O, and to Si of the surface; its sort is unchecked against measurements", "r²SCAN": 530.78, "RPBE": 530.76, "PBEsol": 530.9}], "agreement": {"margin": 0.1, "all methods": {"on_each_member's_sign": {"agree": 3, "disagree": 0}, "on_each_pair's_order": {"agree": 3, "disagree": 0}}, "RPBE against r²SCAN": {"on_each_member's_sign": {"agree": 3, "disagree": 0}, "on_each_pair's_order": {"agree": 3, "disagree": 0}, "mean_difference": -0.00667, "mean_absolute_difference_as_percent_of_the_mean_size": 0.0, "mean_absolute_difference_in_changes_between_members_as_percent_of_their_mean_size": 1.7}, "PBEsol against r²SCAN": {"on_each_member's_sign": {"agree": 3, "disagree": 0}, "on_each_pair's_order": {"agree": 3, "disagree": 0}, "mean_difference": 0.13, "mean_absolute_difference_as_percent_of_the_mean_size": 0.0, "mean_absolute_difference_in_changes_between_members_as_percent_of_their_mean_size": 7.8}}}]}